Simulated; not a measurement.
{"material": "amorphous Mg₀.₆Zr₀.₄O₁.₄ on 4H-SiC", "family": "amorphous insulators on GaN and silicon carbide", "design": {"channel": "4H-SiC", "host": "Mg", "guest": "Zr", "share": 0.4, "nitrogen": 0}, "what": "one periodic stack of amorphous Mg₀.₆Zr₀.₄O₁.₄ and 4H-SiC(0001), with two interfaces", "formula": "Mg27Zr18C120H24O75Si120", "method": "Quenched from the melt with the learned potential PET-MAD, and partly relaxed in r²SCAN with the channel's inner planes held. The barriers use this stack's line-up, HSE06 edges for the channel, and dielectric-dependent PBE0 edges for the vibrating glass. The channel is two mirrored halves, whose backs are capped with hydrogen and face each other across a gap.", "check_against_measurements": {"summary": "Barriers for holes were compared with 18 photoemission values from three groups, mostly of simple oxides on GaN. A change of insulator within one group's values was 0.63 eV off, against 1.03 eV for predicting no change, but among the metal oxides alone it was hardly better than predicting no change. Barriers for electrons failed the same check (1.6 eV off, no better than no change), and oxynitrides, the interface's own dipole and the other properties are unchecked.", "properties": {"barrier for holes": {"bar": "missed, with an error in a change of 0.63 eV, where 0.5 was allowed and predicting no change gives 1.03", "least_change_taken_as_resolved": "0.65 eV"}}, "failed": {"barrier for electrons": "an error in a change of 1.63 eV, against a bar of 0.50 and 1.60 for predicting no change"}}, "known_limit": "Against 12 measured cases on GaN and SiC, ten of this method's conduction edges were within about 0.8 eV, as often high as low. MgO's was about 3 eV too low, and that of an oxide of Al and Ti 1.5 eV too high. So a change in the barrier for electrons between insulators was no better than predicting none.", "caveats": ["By our own rule, a cell is partly crystallised if its cations' strongest Bragg peak is over half a perfect crystal's. Glassy ones have 0.15 to 0.4 of it, and some lie between.", "The hybrid's gaps of these glasses can miss those of real films by about 2 eV either way. Silica's is 9.9 eV against a measured 8.9 (Afanas'ev and Stesmans, 2000), and MgO's barriers on GaN are 2.3 eV for holes and 0.1 for electrons, against a measured 1.2 and 2.8 (Supardan and colleagues, 2019)."], "why_null": "On GaN, this method put the conduction edge about 3 eV too low for MgO, and 1.5 eV too high for an oxide of Al and Ti, so it gives no barrier for electrons for insulators like those.", "quench_ps": 14.1, "partly_crystallised": false, "strongest_bragg_peak_of_the_cations": 0.249, "barriers_ev": {"electrons": null, "holes": 2.435}, "r2scan_gap_at_one_k_point_ev": 3.023, "largest_force_left_ev_angstrom": 0.088, "structure_from_learned_potential": {"lattice_angstrom": [[9.228, 5.328, 0.0], [-9.228, 5.328, 0.0], [0.0, 0.0, 45.826]], "sites_fractional": [["Si", 0.0017, 0.5043, 0.5973], ["Si", 0.1691, 0.8364, 0.5988], ["Si", 0.0035, 0.0035, 0.5987], ["Si", 0.1683, 0.3363, 0.5974], ["Si", 0.3347, 0.6721, 0.5985], ["Si", 0.333, 0.1695, 0.5982], ["Si", 0.5004, 0.5057, 0.5981], ["Si", 0.6683, 0.8393, 0.5985], ["Si", 0.5038, 0.0078, 0.598], ["Si", 0.668, 0.3388, 0.598], ["Si", 0.8346, 0.6726, 0.5991], ["Si", 0.8351, 0.174, 0.5985], ["C", 0.1686, 0.6702, 0.5845], ["C", 0.3353, 0.0043, 0.5846], ["C", 0.1684, 0.17, 0.5843], ["C", 0.3346, 0.5051, 0.5845], ["C", 0.5011, 0.8383, 0.5849], ["C", 0.5, 0.3375, 0.585], ["C", 0.6668, 0.6712, 0.5847], ["C", 0.8357, 0.0054, 0.5853], ["C", 0.6686, 0.1727, 0.5842], ["C", 0.8344, 0.5045, 0.5848], ["C", 0.0023, 0.8361, 0.5846], ["C", 0.0018, 0.3371, 0.5842], ["Si", 0.167, 0.6673, 0.5431], ["Si", 0.3335, 0.0007, 0.5432], ["Si", 0.1668, 0.1669, 0.5431], ["Si", 0.3338, 0.5012, 0.5431], ["Si", 0.5001, 0.834, 0.5433], ["Si", 0.4999, 0.3339, 0.5432], ["Si", 0.6667, 0.6675, 0.5433], ["Si", 0.8337, 0.0008, 0.5435], ["Si", 0.6669, 0.1676, 0.543], ["Si", 0.8335, 0.5009, 0.5433], ["Si", 0.0003, 0.8336, 0.5434], ["Si", 0.0001, 0.3336, 0.543], ["C", 0.1667, 0.5, 0.5294], ["C", 0.3333, 0.8333, 0.5294], ["C", 0.1667, 1.0, 0.5294], ["C", 0.3333, 0.3333, 0.5294], ["C", 0.5, 0.6667, 0.5294], ["C", 0.5, 0.1667, 0.5294], ["C", 0.6667, 0.5, 0.5294], ["C", 0.8333, 0.8333, 0.5294], ["C", 0.6667, 1.0, 0.5294], ["C", 0.8333, 0.3333, 0.5294], ["C", 0.0, 0.6667, 0.5294], ["C", 0.0, 0.1667, 0.5294], ["Si", 0.1667, 0.5, 0.4881], ["Si", 0.3333, 0.8333, 0.4881], ["Si", 0.1667, 1.0, 0.4881], ["Si", 0.3333, 0.3333, 0.4881], ["Si", 0.5, 0.6667, 0.4881], ["Si", 0.5, 0.1667, 0.4881], ["Si", 0.6667, 0.5, 0.4881], ["Si", 0.8333, 0.8333, 0.4881], ["Si", 0.6667, 1.0, 0.4881], ["Si", 0.8333, 0.3333, 0.4881], ["Si", 0.0, 0.6667, 0.4881], ["Si", 0.0, 0.1667, 0.4881], ["C", 0.1667, 0.6667, 0.4744], ["C", 0.3333, 0.0, 0.4744], ["C", 0.1667, 0.1667, 0.4744], ["C", 0.3333, 0.5, 0.4744], ["C", 0.5, 0.8333, 0.4744], ["C", 0.5, 0.3333, 0.4744], ["C", 0.6667, 0.6667, 0.4744], ["C", 0.8333, 0.0, 0.4744], ["C", 0.6667, 0.1667, 0.4744], ["C", 0.8333, 0.5, 0.4744], ["C", 0.0, 0.8333, 0.4744], ["C", 0.0, 0.3333, 0.4744], ["Si", 0.1667, 0.6667, 0.4332], ["Si", 0.3333, 0.0, 0.4332], ["Si", 0.1667, 0.1667, 0.4332], ["Si", 0.3333, 0.5, 0.4332], ["Si", 0.5, 0.8333, 0.4332], ["Si", 0.5, 0.3333, 0.4332], ["Si", 0.6667, 0.6667, 0.4332], ["Si", 0.8333, 0.0, 0.4332], ["Si", 0.6667, 0.1667, 0.4332], ["Si", 0.8333, 0.5, 0.4332], ["Si", 0.0, 0.8333, 0.4332], ["Si", 0.0, 0.3333, 0.4332], ["C", 1.0, 0.5, 0.4196], ["C", 0.1667, 0.8333, 0.4196], ["C", 0.0, 0.0, 0.4196], ["C", 0.1667, 0.3333, 0.4196], ["C", 0.3333, 0.6667, 0.4196], ["C", 0.3333, 0.1667, 0.4196], ["C", 0.5, 0.5, 0.4196], ["C", 0.6667, 0.8333, 0.4196], ["C", 0.5, 1.0, 0.4196], ["C", 0.6667, 0.3333, 0.4196], ["C", 0.8333, 0.6667, 0.4196], ["C", 0.8333, 0.1667, 0.4196], ["Si", 1.0, 0.5, 0.3782], ["Si", 0.1667, 0.8333, 0.3782], ["Si", 0.0, 0.0, 0.3782], ["Si", 0.1667, 0.3333, 0.3782], ["Si", 0.3333, 0.6667, 0.3782], ["Si", 0.3333, 0.1667, 0.3782], ["Si", 0.5, 0.5, 0.3782], ["Si", 0.6667, 0.8333, 0.3782], ["Si", 0.5, 1.0, 0.3782], ["Si", 0.6667, 0.3333, 0.3782], ["Si", 0.8333, 0.6667, 0.3782], ["Si", 0.8333, 0.1667, 0.3782], ["C", 0.1667, 0.6667, 0.3645], ["C", 0.3333, 0.0, 0.3645], ["C", 0.1667, 0.1667, 0.3645], ["C", 0.3333, 0.5, 0.3645], ["C", 0.5, 0.8333, 0.3645], ["C", 0.5, 0.3333, 0.3645], ["C", 0.6667, 0.6667, 0.3645], ["C", 0.8333, 0.0, 0.3645], ["C", 0.6667, 0.1667, 0.3645], ["C", 0.8333, 0.5, 0.3645], ["C", 0.0, 0.8333, 0.3645], ["C", 0.0, 0.3333, 0.3645], ["H", 0.1667, 0.6667, 0.3411], ["H", 0.3333, 0.0, 0.3411], ["H", 0.1667, 0.1667, 0.3411], ["H", 0.3333, 0.5, 0.3411], ["H", 0.5, 0.8333, 0.3411], ["H", 0.5, 0.3333, 0.3411], ["H", 0.6667, 0.6667, 0.3411], ["H", 0.8333, 0.0, 0.3411], ["H", 0.6667, 0.1667, 0.3411], ["H", 0.8333, 0.5, 0.3411], ["H", 0.0, 0.8333, 0.3411], ["H", 0.0, 0.3333, 0.3411], ["Si", 0.0076, 0.507, 0.0008], ["Si", 0.1695, 0.8367, 0.0004], ["Si", 0.996, 0.9981, 0.9984], ["Si", 0.17, 0.3366, 0.9982], ["Si", 0.3369, 0.6714, 0.0007], ["Si", 0.3362, 0.168, 0.0016], ["Si", 0.5024, 0.4994, 0.9996], ["Si", 0.6664, 0.8325, 0.0005], ["Si", 0.5013, 0.0018, 0.0003], ["Si", 0.6672, 0.3329, 0.0005], ["Si", 0.8336, 0.6674, 0.9997], ["Si", 0.833, 0.1662, 0.9979], ["C", 0.1707, 0.6714, 0.0145], ["C", 0.3352, 0.0011, 0.0142], ["C", 0.1655, 0.1667, 0.0125], ["C", 0.3357, 0.5018, 0.0129], ["C", 0.5024, 0.8364, 0.0141], ["C", 0.5021, 0.3344, 0.0143], ["C", 0.6679, 0.6665, 0.0136], ["C", 0.8331, 0.0007, 0.013], ["C", 0.668, 0.1673, 0.0135], ["C", 0.8356, 0.5016, 0.0132], ["C", 0.9999, 0.8339, 0.013], ["C", 0.002, 0.335, 0.0125], ["Si", 0.1673, 0.6674, 0.0553], ["Si", 0.3337, 0.0, 0.0552], ["Si", 0.1657, 0.1666, 0.0544], ["Si", 0.3335, 0.4999, 0.0546], ["Si", 0.5005, 0.8341, 0.0551], ["Si", 0.5005, 0.3337, 0.0553], ["Si", 0.667, 0.6666, 0.0549], ["Si", 0.8335, 0.0005, 0.0545], ["Si", 0.667, 0.1667, 0.0548], ["Si", 0.8336, 0.5003, 0.0548], ["Si", 0.9997, 0.8335, 0.0546], ["Si", 0.0003, 0.3333, 0.0543], ["C", 0.1667, 0.5, 0.0686], ["C", 0.3333, 0.8333, 0.0686], ["C", 0.1667, 1.0, 0.0686], ["C", 0.3333, 0.3333, 0.0686], ["C", 0.5, 0.6667, 0.0686], ["C", 0.5, 0.1667, 0.0686], ["C", 0.6667, 0.5, 0.0686], ["C", 0.8333, 0.8333, 0.0686], ["C", 0.6667, 1.0, 0.0686], ["C", 0.8333, 0.3333, 0.0686], ["C", 0.0, 0.6667, 0.0686], ["C", 0.0, 0.1667, 0.0686], ["Si", 0.1667, 0.5, 0.1099], ["Si", 0.3333, 0.8333, 0.1099], ["Si", 0.1667, 1.0, 0.1099], ["Si", 0.3333, 0.3333, 0.1099], ["Si", 0.5, 0.6667, 0.1099], ["Si", 0.5, 0.1667, 0.1099], ["Si", 0.6667, 0.5, 0.1099], ["Si", 0.8333, 0.8333, 0.1099], ["Si", 0.6667, 1.0, 0.1099], ["Si", 0.8333, 0.3333, 0.1099], ["Si", 0.0, 0.6667, 0.1099], ["Si", 0.0, 0.1667, 0.1099], ["C", 0.1667, 0.6667, 0.1237], ["C", 0.3333, 0.0, 0.1237], ["C", 0.1667, 0.1667, 0.1237], ["C", 0.3333, 0.5, 0.1237], ["C", 0.5, 0.8333, 0.1237], ["C", 0.5, 0.3333, 0.1237], ["C", 0.6667, 0.6667, 0.1237], ["C", 0.8333, 0.0, 0.1237], ["C", 0.6667, 0.1667, 0.1237], ["C", 0.8333, 0.5, 0.1237], ["C", 0.0, 0.8333, 0.1237], ["C", 0.0, 0.3333, 0.1237], ["Si", 0.1667, 0.6667, 0.1648], ["Si", 0.3333, 0.0, 0.1648], ["Si", 0.1667, 0.1667, 0.1648], ["Si", 0.3333, 0.5, 0.1648], ["Si", 0.5, 0.8333, 0.1648], ["Si", 0.5, 0.3333, 0.1648], ["Si", 0.6667, 0.6667, 0.1648], ["Si", 0.8333, 0.0, 0.1648], ["Si", 0.6667, 0.1667, 0.1648], ["Si", 0.8333, 0.5, 0.1648], ["Si", 0.0, 0.8333, 0.1648], ["Si", 0.0, 0.3333, 0.1648], ["C", 1.0, 0.5, 0.1785], ["C", 0.1667, 0.8333, 0.1785], ["C", 0.0, 0.0, 0.1785], ["C", 0.1667, 0.3333, 0.1785], ["C", 0.3333, 0.6667, 0.1785], ["C", 0.3333, 0.1667, 0.1785], ["C", 0.5, 0.5, 0.1785], ["C", 0.6667, 0.8333, 0.1785], ["C", 0.5, 1.0, 0.1785], ["C", 0.6667, 0.3333, 0.1785], ["C", 0.8333, 0.6667, 0.1785], ["C", 0.8333, 0.1667, 0.1785], ["Si", 1.0, 0.5, 0.2198], ["Si", 0.1667, 0.8333, 0.2198], ["Si", 0.0, 0.0, 0.2198], ["Si", 0.1667, 0.3333, 0.2198], ["Si", 0.3333, 0.6667, 0.2198], ["Si", 0.3333, 0.1667, 0.2198], ["Si", 0.5, 0.5, 0.2198], ["Si", 0.6667, 0.8333, 0.2198], ["Si", 0.5, 1.0, 0.2198], ["Si", 0.6667, 0.3333, 0.2198], ["Si", 0.8333, 0.6667, 0.2198], ["Si", 0.8333, 0.1667, 0.2198], ["C", 0.1667, 0.6667, 0.2335], ["C", 0.3333, 0.0, 0.2335], ["C", 0.1667, 0.1667, 0.2335], ["C", 0.3333, 0.5, 0.2335], ["C", 0.5, 0.8333, 0.2335], ["C", 0.5, 0.3333, 0.2335], ["C", 0.6667, 0.6667, 0.2335], ["C", 0.8333, 0.0, 0.2335], ["C", 0.6667, 0.1667, 0.2335], ["C", 0.8333, 0.5, 0.2335], ["C", 0.0, 0.8333, 0.2335], ["C", 0.0, 0.3333, 0.2335], ["H", 0.1667, 0.6667, 0.2569], ["H", 0.3333, 0.0, 0.2569], ["H", 0.1667, 0.1667, 0.2569], ["H", 0.3333, 0.5, 0.2569], ["H", 0.5, 0.8333, 0.2569], ["H", 0.5, 0.3333, 0.2569], ["H", 0.6667, 0.6667, 0.2569], ["H", 0.8333, 0.0, 0.2569], ["H", 0.6667, 0.1667, 0.2569], ["H", 0.8333, 0.5, 0.2569], ["H", 0.0, 0.8333, 0.2569], ["H", 0.0, 0.3333, 0.2569], ["O", 0.666, 0.644, 0.9108], ["O", 0.552, 0.7315, 0.7759], ["O", 0.5137, 0.9328, 0.8054], ["Zr", 0.8473, 0.3585, 0.6631], ["Mg", 0.4588, 0.2759, 0.8648], ["Zr", 0.4177, 0.0991, 0.9311], ["O", 0.4942, 0.3334, 0.6836], ["O", 0.8198, 0.3551, 0.742], ["Mg", 0.6857, 0.0194, 0.6589], ["O", 0.0041, 0.4988, 0.6334], ["O", 0.2962, 0.5894, 0.8113], ["O", 0.6564, 0.6867, 0.8416], ["Mg", 0.5011, 0.6803, 0.6611], ["Mg", 0.204, 0.5171, 0.9386], ["O", 0.726, 0.5482, 0.7425], ["O", 0.3411, 0.6819, 0.9651], ["O", 0.7962, 0.4948, 0.6859], ["Mg", 0.0514, 0.3263, 0.7759], ["Zr", 0.1145, 0.6148, 0.8246], ["O", 0.3407, 0.1673, 0.9658], ["O", 0.3962, 0.4233, 0.8624], ["O", 0.9762, 0.8225, 0.9081], ["O", 0.7139, 0.942, 0.9135], ["O", 0.6582, 0.8234, 0.9648], ["Mg", 0.6514, 0.3564, 0.72], ["O", 0.8206, 0.8356, 0.7335], ["O", 0.9982, 0.9108, 0.8387], ["Mg", 0.1659, 0.1575, 0.9463], ["Mg", 0.1664, 0.498, 0.6551], ["Mg", 0.1568, 0.9763, 0.6585], ["O", 0.4954, 0.5065, 0.6347], ["O", 0.0116, 0.9994, 0.6339], ["O", 0.0143, 0.6989, 0.7352], ["Zr", 0.0205, 0.7035, 0.9357], ["O", 0.18, 0.3401, 0.9621], ["O", 0.8267, 0.1707, 0.9626], ["Mg", 0.3531, 0.856, 0.6564], ["Mg", 0.503, 0.1755, 0.659], ["Mg", 0.3151, 0.757, 0.883], ["O", 0.8273, 0.1873, 0.6342], ["O", 0.6715, 0.3345, 0.9643], ["O", 0.9877, 0.9933, 0.9623], ["Mg", 0.8562, 0.3522, 0.9476], ["Zr", 0.9038, 0.5384, 0.7651], ["Mg", 0.1565, 0.381, 0.7136], ["O", 0.4895, 0.1677, 0.7338], ["O", 0.8323, 0.0154, 0.6879], ["O", 0.6667, 0.3435, 0.6343], ["O", 0.8325, 0.6664, 0.9626], ["Zr", 0.059, 0.0299, 0.8007], ["O", 0.3421, 0.0065, 0.6845], ["O", 0.8579, 0.9517, 0.7875], ["O", 0.511, 0.856, 0.6844], ["Zr", 0.991, 0.0316, 0.7182], ["Zr", 0.9666, 0.4679, 0.8847], ["O", 0.2148, 0.4847, 0.751], ["O", 0.9975, 0.8783, 0.6876], ["Mg", 0.239, 0.4057, 0.8363], ["O", 0.1432, 0.6841, 0.7826], ["O", 0.3337, 0.6754, 0.6352], ["O", 0.53, 0.2922, 0.9085], ["O", 0.6786, 0.6921, 0.6834], ["Zr", 0.6445, 0.4768, 0.9341], ["Zr", 0.5282, 0.6277, 0.8771], ["O", 0.1314, 0.6467, 0.9078], ["Mg", 0.5253, 0.7561, 0.8214], ["Zr", 0.3334, 0.6717, 0.7691], ["Zr", 0.4886, 0.9958, 0.7171], ["Mg", 0.6637, 0.5185, 0.6579], ["O", 0.9897, 0.3415, 0.9171], ["O", 0.0104, 0.3817, 0.6868], ["O", 0.1273, 0.4868, 0.8577], ["O", 0.1237, 0.2384, 0.8074], ["O", 0.4717, 0.7627, 0.861], ["Zr", 0.3882, 0.0089, 0.8245], ["Zr", 0.8636, 0.14, 0.9], ["O", 0.4216, 0.9342, 0.9099], ["Zr", 0.3262, 0.3356, 0.6638], ["O", 0.0226, 0.1155, 0.8875], ["O", 0.1874, 0.1976, 0.6949], ["O", 0.1847, 0.8409, 0.6342], ["Mg", 0.8405, 0.6981, 0.8346], ["O", 0.2379, 0.99, 0.7962], ["O", 0.3311, 0.1706, 0.6348], ["O", 0.8446, 0.4977, 0.9185], ["O", 0.6772, 0.1817, 0.6861], ["O", 0.9084, 0.5505, 0.8493], ["O", 0.8518, 0.6518, 0.7942], ["O", 0.8236, 0.676, 0.6343], ["O", 0.4948, 0.9984, 0.9639], ["Mg", 0.8125, 0.8369, 0.9359], ["O", 0.5164, 0.4911, 0.9642], ["O", 0.1674, 0.8372, 0.9645], ["O", 0.2926, 0.0841, 0.8572], ["O", 0.8235, 0.253, 0.8696], ["O", 0.6677, 0.8458, 0.6345], ["Mg", 0.8418, 0.8563, 0.6567], ["O", 0.3469, 0.8395, 0.7435], ["Zr", 0.8558, 0.6859, 0.7089], ["Mg", 0.1791, 0.863, 0.7582], ["Mg", 0.8259, 0.1989, 0.7201], ["Zr", 0.1024, 0.9861, 0.8785], ["O", 0.5119, 0.0174, 0.6341], ["Mg", 0.6719, 0.8495, 0.7092], ["Zr", 0.5085, 0.8343, 0.9363], ["O", 0.9422, 0.4132, 0.8003], ["O", 0.0208, 0.524, 0.9647], ["O", 0.6662, 0.0054, 0.7364], ["O", 0.2346, 0.0741, 0.9155], ["O", 0.1423, 0.0229, 0.7446], ["O", 0.3165, 0.5015, 0.6826], ["Mg", 0.7381, 0.7181, 0.7702], ["Mg", 0.672, 0.9527, 0.7768], ["O", 0.2386, 0.8058, 0.8457], ["Mg", 0.7752, 0.3261, 0.8314], ["Mg", 0.3138, 0.1404, 0.7165], ["O", 0.1793, 0.3436, 0.6331], ["O", 0.3936, 0.6512, 0.9125], ["O", 0.9999, 0.2091, 0.7384], ["O", 0.5601, 0.2181, 0.8344]]}, "structure_after_r2scan": {"lattice_angstrom": [[9.228, 5.328, 0.0], [-9.228, 5.328, 0.0], [0.0, 0.0, 45.826]], "sites_fractional": [["Si", 0.9997, 0.5007, 0.5975], ["Si", 0.1666, 0.8326, 0.5986], ["Si", 0.0012, 0.9998, 0.5988], ["Si", 0.1665, 0.3324, 0.5974], ["Si", 0.3321, 0.6678, 0.5983], ["Si", 0.3308, 0.1657, 0.5981], ["Si", 0.498, 0.5016, 0.5981], ["Si", 0.666, 0.8354, 0.5984], ["Si", 0.5013, 0.0036, 0.5979], ["Si", 0.666, 0.3348, 0.5978], ["Si", 0.8326, 0.6689, 0.5989], ["Si", 0.8328, 0.1697, 0.5984], ["C", 0.1663, 0.6668, 0.5845], ["C", 0.3333, 0.001, 0.5846], ["C", 0.1663, 0.1665, 0.5843], ["C", 0.3327, 0.5017, 0.5844], ["C", 0.4991, 0.8348, 0.5849], ["C", 0.4984, 0.3341, 0.585], ["C", 0.665, 0.6679, 0.5847], ["C", 0.8338, 0.002, 0.5853], ["C", 0.6666, 0.1689, 0.5841], ["C", 0.8328, 0.5014, 0.5848], ["C", 0.0003, 0.8331, 0.5846], ["C", 0.0002, 0.3338, 0.5844], ["Si", 0.1665, 0.6666, 0.5432], ["Si", 0.3332, 0.0002, 0.5433], ["Si", 0.1664, 0.1662, 0.5432], ["Si", 0.3334, 0.5006, 0.5431], ["Si", 0.4997, 0.8333, 0.5433], ["Si", 0.4996, 0.3333, 0.5433], ["Si", 0.6662, 0.6669, 0.5434], ["Si", 0.8335, 0.0003, 0.5436], ["Si", 0.6666, 0.167, 0.5431], ["Si", 0.8333, 0.5004, 0.5433], ["Si", 1.0, 0.833, 0.5435], ["Si", 0.9998, 0.333, 0.5431], ["C", 0.1667, 0.5, 0.5294], ["C", 0.3333, 0.8333, 0.5294], ["C", 0.1667, 1.0, 0.5294], ["C", 0.3333, 0.3333, 0.5294], ["C", 0.5, 0.6667, 0.5294], ["C", 0.5, 0.1667, 0.5294], ["C", 0.6667, 0.5, 0.5294], ["C", 0.8333, 0.8333, 0.5294], ["C", 0.6667, 1.0, 0.5294], ["C", 0.8333, 0.3333, 0.5294], ["C", 0.0, 0.6667, 0.5294], ["C", 0.0, 0.1667, 0.5294], ["Si", 0.1667, 0.5, 0.4881], ["Si", 0.3333, 0.8333, 0.4881], ["Si", 0.1667, 1.0, 0.4881], ["Si", 0.3333, 0.3333, 0.4881], ["Si", 0.5, 0.6667, 0.4881], ["Si", 0.5, 0.1667, 0.4881], ["Si", 0.6667, 0.5, 0.4881], ["Si", 0.8333, 0.8333, 0.4881], ["Si", 0.6667, 1.0, 0.4881], ["Si", 0.8333, 0.3333, 0.4881], ["Si", 0.0, 0.6667, 0.4881], ["Si", 0.0, 0.1667, 0.4881], ["C", 0.1667, 0.6667, 0.4744], ["C", 0.3333, 0.0, 0.4744], ["C", 0.1667, 0.1667, 0.4744], ["C", 0.3333, 0.5, 0.4744], ["C", 0.5, 0.8333, 0.4744], ["C", 0.5, 0.3333, 0.4744], ["C", 0.6667, 0.6667, 0.4744], ["C", 0.8333, 0.0, 0.4744], ["C", 0.6667, 0.1667, 0.4744], ["C", 0.8333, 0.5, 0.4744], ["C", 0.0, 0.8333, 0.4744], ["C", 0.0, 0.3333, 0.4744], ["Si", 0.1667, 0.6667, 0.4332], ["Si", 0.3333, 0.0, 0.4332], ["Si", 0.1667, 0.1667, 0.4332], ["Si", 0.3333, 0.5, 0.4332], ["Si", 0.5, 0.8333, 0.4332], ["Si", 0.5, 0.3333, 0.4332], ["Si", 0.6667, 0.6667, 0.4332], ["Si", 0.8333, 0.0, 0.4332], ["Si", 0.6667, 0.1667, 0.4332], ["Si", 0.8333, 0.5, 0.4332], ["Si", 0.0, 0.8333, 0.4332], ["Si", 0.0, 0.3333, 0.4332], ["C", 1.0, 0.5, 0.4196], ["C", 0.1667, 0.8333, 0.4196], ["C", 0.0, 0.0, 0.4196], ["C", 0.1667, 0.3333, 0.4196], ["C", 0.3333, 0.6667, 0.4196], ["C", 0.3333, 0.1667, 0.4196], ["C", 0.5, 0.5, 0.4196], ["C", 0.6667, 0.8333, 0.4196], ["C", 0.5, 1.0, 0.4196], ["C", 0.6667, 0.3333, 0.4196], ["C", 0.8333, 0.6667, 0.4196], ["C", 0.8333, 0.1667, 0.4196], ["Si", 1.0, 0.5, 0.3782], ["Si", 0.1667, 0.8333, 0.3782], ["Si", 0.0, 0.0, 0.3782], ["Si", 0.1667, 0.3333, 0.3782], ["Si", 0.3333, 0.6667, 0.3782], ["Si", 0.3333, 0.1667, 0.3782], ["Si", 0.5, 0.5, 0.3782], ["Si", 0.6667, 0.8333, 0.3782], ["Si", 0.5, 1.0, 0.3782], ["Si", 0.6667, 0.3333, 0.3782], ["Si", 0.8333, 0.6667, 0.3782], ["Si", 0.8333, 0.1667, 0.3782], ["C", 0.1667, 0.6667, 0.3645], ["C", 0.3333, 0.0, 0.3645], ["C", 0.1667, 0.1667, 0.3645], ["C", 0.3333, 0.5, 0.3645], ["C", 0.5, 0.8333, 0.3645], ["C", 0.5, 0.3333, 0.3645], ["C", 0.6667, 0.6667, 0.3645], ["C", 0.8333, 0.0, 0.3645], ["C", 0.6667, 0.1667, 0.3645], ["C", 0.8333, 0.5, 0.3645], ["C", 0.0, 0.8333, 0.3645], ["C", 0.0, 0.3333, 0.3645], ["H", 0.1667, 0.6667, 0.3411], ["H", 0.3333, 0.0, 0.3411], ["H", 0.1667, 0.1667, 0.3411], ["H", 0.3333, 0.5, 0.3411], ["H", 0.5, 0.8333, 0.3411], ["H", 0.5, 0.3333, 0.3411], ["H", 0.6667, 0.6667, 0.3411], ["H", 0.8333, 0.0, 0.3411], ["H", 0.6667, 0.1667, 0.3411], ["H", 0.8333, 0.5, 0.3411], ["H", 0.0, 0.8333, 0.3411], ["H", 0.0, 0.3333, 0.3411], ["Si", 0.0048, 0.5018, 0.0006], ["Si", 0.1672, 0.8331, 0.9998], ["Si", 0.9939, 0.9949, 0.9984], ["Si", 0.1679, 0.3343, 0.9982], ["Si", 0.3357, 0.669, 0.0007], ["Si", 0.3347, 0.1653, 0.0011], ["Si", 0.5013, 0.4967, 0.9994], ["Si", 0.6654, 0.8304, 0.0004], ["Si", 0.5001, 0.9997, 0.9999], ["Si", 0.6667, 0.3302, 0.0008], ["Si", 0.8326, 0.6641, 0.9995], ["Si", 0.8309, 0.1624, 0.999], ["C", 0.1686, 0.668, 0.014], ["C", 0.3331, 0.9982, 0.0137], ["C", 0.1646, 0.1646, 0.0122], ["C", 0.3349, 0.4997, 0.0127], ["C", 0.5014, 0.8344, 0.0139], ["C", 0.5007, 0.3316, 0.0141], ["C", 0.6671, 0.6642, 0.0133], ["C", 0.8318, 0.9972, 0.0135], ["C", 0.6658, 0.1645, 0.0139], ["C", 0.8348, 0.4993, 0.0132], ["C", 0.9989, 0.8313, 0.0128], ["C", 0.0008, 0.3323, 0.0129], ["Si", 0.1669, 0.6669, 0.0551], ["Si", 0.3333, 0.9994, 0.055], ["Si", 0.1656, 0.1662, 0.0543], ["Si", 0.3335, 0.4996, 0.0544], ["Si", 0.5005, 0.8339, 0.055], ["Si", 0.5001, 0.333, 0.0551], ["Si", 0.6669, 0.6661, 0.0547], ["Si", 0.8332, 0.9996, 0.0546], ["Si", 0.6662, 0.1659, 0.0549], ["Si", 0.8336, 0.5, 0.0548], ["Si", 0.9995, 0.8329, 0.0545], ["Si", 0.0003, 0.333, 0.0544], ["C", 0.1667, 0.5, 0.0686], ["C", 0.3333, 0.8333, 0.0686], ["C", 0.1667, 1.0, 0.0686], ["C", 0.3333, 0.3333, 0.0686], ["C", 0.5, 0.6667, 0.0686], ["C", 0.5, 0.1667, 0.0686], ["C", 0.6667, 0.5, 0.0686], ["C", 0.8333, 0.8333, 0.0686], ["C", 0.6667, 1.0, 0.0686], ["C", 0.8333, 0.3333, 0.0686], ["C", 0.0, 0.6667, 0.0686], ["C", 0.0, 0.1667, 0.0686], ["Si", 0.1667, 0.5, 0.1099], ["Si", 0.3333, 0.8333, 0.1099], ["Si", 0.1667, 1.0, 0.1099], ["Si", 0.3333, 0.3333, 0.1099], ["Si", 0.5, 0.6667, 0.1099], ["Si", 0.5, 0.1667, 0.1099], ["Si", 0.6667, 0.5, 0.1099], ["Si", 0.8333, 0.8333, 0.1099], ["Si", 0.6667, 1.0, 0.1099], ["Si", 0.8333, 0.3333, 0.1099], ["Si", 0.0, 0.6667, 0.1099], ["Si", 0.0, 0.1667, 0.1099], ["C", 0.1667, 0.6667, 0.1237], ["C", 0.3333, 0.0, 0.1237], ["C", 0.1667, 0.1667, 0.1237], ["C", 0.3333, 0.5, 0.1237], ["C", 0.5, 0.8333, 0.1237], ["C", 0.5, 0.3333, 0.1237], ["C", 0.6667, 0.6667, 0.1237], ["C", 0.8333, 0.0, 0.1237], ["C", 0.6667, 0.1667, 0.1237], ["C", 0.8333, 0.5, 0.1237], ["C", 0.0, 0.8333, 0.1237], ["C", 0.0, 0.3333, 0.1237], ["Si", 0.1667, 0.6667, 0.1648], ["Si", 0.3333, 0.0, 0.1648], ["Si", 0.1667, 0.1667, 0.1648], ["Si", 0.3333, 0.5, 0.1648], ["Si", 0.5, 0.8333, 0.1648], ["Si", 0.5, 0.3333, 0.1648], ["Si", 0.6667, 0.6667, 0.1648], ["Si", 0.8333, 0.0, 0.1648], ["Si", 0.6667, 0.1667, 0.1648], ["Si", 0.8333, 0.5, 0.1648], ["Si", 0.0, 0.8333, 0.1648], ["Si", 0.0, 0.3333, 0.1648], ["C", 1.0, 0.5, 0.1785], ["C", 0.1667, 0.8333, 0.1785], ["C", 0.0, 0.0, 0.1785], ["C", 0.1667, 0.3333, 0.1785], ["C", 0.3333, 0.6667, 0.1785], ["C", 0.3333, 0.1667, 0.1785], ["C", 0.5, 0.5, 0.1785], ["C", 0.6667, 0.8333, 0.1785], ["C", 0.5, 1.0, 0.1785], ["C", 0.6667, 0.3333, 0.1785], ["C", 0.8333, 0.6667, 0.1785], ["C", 0.8333, 0.1667, 0.1785], ["Si", 1.0, 0.5, 0.2198], ["Si", 0.1667, 0.8333, 0.2198], ["Si", 0.0, 0.0, 0.2198], ["Si", 0.1667, 0.3333, 0.2198], ["Si", 0.3333, 0.6667, 0.2198], ["Si", 0.3333, 0.1667, 0.2198], ["Si", 0.5, 0.5, 0.2198], ["Si", 0.6667, 0.8333, 0.2198], ["Si", 0.5, 1.0, 0.2198], ["Si", 0.6667, 0.3333, 0.2198], ["Si", 0.8333, 0.6667, 0.2198], ["Si", 0.8333, 0.1667, 0.2198], ["C", 0.1667, 0.6667, 0.2335], ["C", 0.3333, 0.0, 0.2335], ["C", 0.1667, 0.1667, 0.2335], ["C", 0.3333, 0.5, 0.2335], ["C", 0.5, 0.8333, 0.2335], ["C", 0.5, 0.3333, 0.2335], ["C", 0.6667, 0.6667, 0.2335], ["C", 0.8333, 0.0, 0.2335], ["C", 0.6667, 0.1667, 0.2335], ["C", 0.8333, 0.5, 0.2335], ["C", 0.0, 0.8333, 0.2335], ["C", 0.0, 0.3333, 0.2335], ["H", 0.1667, 0.6667, 0.2569], ["H", 0.3333, 0.0, 0.2569], ["H", 0.1667, 0.1667, 0.2569], ["H", 0.3333, 0.5, 0.2569], ["H", 0.5, 0.8333, 0.2569], ["H", 0.5, 0.3333, 0.2569], ["H", 0.6667, 0.6667, 0.2569], ["H", 0.8333, 0.0, 0.2569], ["H", 0.6667, 0.1667, 0.2569], ["H", 0.8333, 0.5, 0.2569], ["H", 0.0, 0.8333, 0.2569], ["H", 0.0, 0.3333, 0.2569], ["O", 0.6633, 0.6295, 0.9103], ["O", 0.5422, 0.7124, 0.7747], ["O", 0.5073, 0.9127, 0.8054], ["Zr", 0.8431, 0.3498, 0.6626], ["Mg", 0.4532, 0.2585, 0.8647], ["Zr", 0.3993, 0.0819, 0.9305], ["O", 0.4924, 0.3268, 0.6831], ["O", 0.8087, 0.3407, 0.7406], ["Mg", 0.6795, 0.0109, 0.6586], ["O", 0.0009, 0.4926, 0.6336], ["O", 0.2862, 0.5676, 0.8104], ["O", 0.6502, 0.6696, 0.8411], ["Mg", 0.4965, 0.6716, 0.6603], ["Mg", 0.2085, 0.5166, 0.9391], ["O", 0.7172, 0.5349, 0.7415], ["O", 0.3401, 0.6795, 0.9651], ["O", 0.7929, 0.4868, 0.6852], ["Mg", 0.047, 0.3102, 0.7758], ["Zr", 0.1062, 0.5955, 0.8242], ["O", 0.336, 0.1622, 0.9653], ["O", 0.39, 0.4065, 0.8623], ["O", 0.9761, 0.8065, 0.9069], ["O", 0.7076, 0.9296, 0.9121], ["O", 0.6562, 0.8195, 0.9646], ["Mg", 0.6412, 0.3432, 0.7189], ["O", 0.811, 0.8218, 0.7332], ["O", 0.9983, 0.8914, 0.8365], ["Mg", 0.1599, 0.1542, 0.9468], ["Mg", 0.1628, 0.4896, 0.6552], ["Mg", 0.1513, 0.9685, 0.6583], ["O", 0.4913, 0.4995, 0.6347], ["O", 0.0071, 0.9934, 0.6341], ["O", 0.007, 0.6842, 0.7346], ["Zr", 0.0157, 0.6875, 0.9355], ["O", 0.1754, 0.3374, 0.9621], ["O", 0.8225, 0.1615, 0.9643], ["Mg", 0.3473, 0.8481, 0.656], ["Mg", 0.4986, 0.1672, 0.6589], ["Mg", 0.3075, 0.7382, 0.8829], ["O", 0.8232, 0.1796, 0.6341], ["O", 0.6738, 0.3321, 0.9646], ["O", 0.9847, 0.9878, 0.9624], ["Mg", 0.8504, 0.3342, 0.9468], ["Zr", 0.8962, 0.5216, 0.7642], ["Mg", 0.1487, 0.3649, 0.7132], ["O", 0.4797, 0.1544, 0.7337], ["O", 0.8242, 0.0054, 0.6884], ["O", 0.6641, 0.3369, 0.6342], ["O", 0.832, 0.6605, 0.9622], ["Zr", 0.0537, 0.0127, 0.7983], ["O", 0.3347, 0.9961, 0.6847], ["O", 0.8487, 0.9333, 0.7875], ["O", 0.5039, 0.8461, 0.6841], ["Zr", 0.9799, 0.0172, 0.718], ["Zr", 0.9545, 0.448, 0.8839], ["O", 0.2083, 0.4669, 0.7504], ["O", 0.9923, 0.869, 0.6878], ["Mg", 0.2291, 0.3842, 0.8364], ["O", 0.1346, 0.6644, 0.782], ["O", 0.3301, 0.6685, 0.635], ["O", 0.5225, 0.2756, 0.9089], ["O", 0.6727, 0.6821, 0.683], ["Zr", 0.6386, 0.4629, 0.9343], ["Zr", 0.523, 0.6114, 0.877], ["O", 0.1245, 0.6208, 0.9082], ["Mg", 0.5148, 0.7329, 0.8207], ["Zr", 0.3245, 0.6534, 0.7685], ["Zr", 0.4802, 0.983, 0.7172], ["Mg", 0.6602, 0.5099, 0.6572], ["O", 0.962, 0.3052, 0.9142], ["O", 0.0045, 0.3692, 0.6865], ["O", 0.1177, 0.4669, 0.8572], ["O", 0.1186, 0.2202, 0.8063], ["O", 0.4613, 0.7409, 0.8602], ["Zr", 0.3828, 0.9906, 0.8243], ["Zr", 0.8502, 0.1166, 0.8931], ["O", 0.4072, 0.9174, 0.9097], ["Zr", 0.3225, 0.3267, 0.664], ["O", 0.0104, 0.0956, 0.88], ["O", 0.1825, 0.1856, 0.6955], ["O", 0.1806, 0.8352, 0.6341], ["Mg", 0.8354, 0.683, 0.8335], ["O", 0.235, 0.9713, 0.7958], ["O", 0.3277, 0.1646, 0.6349], ["O", 0.8383, 0.4827, 0.9178], ["O", 0.6703, 0.1714, 0.6857], ["O", 0.9025, 0.5341, 0.8482], ["O", 0.8413, 0.6311, 0.7932], ["O", 0.8205, 0.67, 0.6341], ["O", 0.4913, 0.9938, 0.9634], ["Mg", 0.8094, 0.8274, 0.9366], ["O", 0.5142, 0.4864, 0.9639], ["O", 0.163, 0.8297, 0.9636], ["O", 0.2918, 0.0628, 0.8579], ["O", 0.8114, 0.2388, 0.8653], ["O", 0.6643, 0.8398, 0.6345], ["Mg", 0.8367, 0.847, 0.6563], ["O", 0.3387, 0.8233, 0.7429], ["Zr", 0.8472, 0.6732, 0.7086], ["Mg", 0.171, 0.8434, 0.7584], ["Mg", 0.8169, 0.1848, 0.7192], ["Zr", 0.0963, 0.9677, 0.8769], ["O", 0.5072, 0.0102, 0.6341], ["Mg", 0.6619, 0.8359, 0.7091], ["Zr", 0.5062, 0.8284, 0.9362], ["O", 0.9341, 0.3954, 0.7987], ["O", 0.0155, 0.5118, 0.9642], ["O", 0.6569, 0.992, 0.7364], ["O", 0.221, 0.0702, 0.9147], ["O", 0.1267, 0.0062, 0.7469], ["O", 0.3116, 0.4914, 0.6827], ["Mg", 0.7284, 0.6993, 0.7696], ["Mg", 0.6636, 0.9342, 0.7766], ["O", 0.2306, 0.7844, 0.8453], ["Mg", 0.7651, 0.3117, 0.8289], ["Mg", 0.3, 0.1213, 0.7179], ["O", 0.1775, 0.3371, 0.6332], ["O", 0.3953, 0.6429, 0.9128], ["O", 0.9896, 0.1943, 0.7382], ["O", 0.5505, 0.202, 0.8326]]}, "definitions": "The barrier for holes is the channel's valence edge less the insulator's, and that for electrons is the insulator's conduction edge less the channel's. By our own rule, the glass's valence edge passes over one filled level for every 20 anions, which in oxides usually puts it 0.2 to 0.7 eV under the highest, and with nitrogen can put it further. Its conduction edge passes over up to as many empty levels that are spread over fewer than ten atoms.", "run_times": ["r²SCAN and HSE06 on the channel's crystal (8 atoms): 8 s on 16 vCPUs (Intel Xeon).", "melt, quench and vibrations of the glass with PET-MAD, 6 runs (113 atoms): 1,947 to 2,046 s each on 4 vCPUs (AMD EPYC).", "r²SCAN relaxation of the glass in the DFT code, 6 runs (113 atoms): 136 to 338 s each on 16 vCPUs (AMD EPYC, Intel Xeon).", "levels of the glass in the DFT code, once with HSE06 and twice with dielectric-dependent PBE0, 6 runs (113 atoms): 216 to 600 s each on 16 vCPUs (AMD EPYC, Intel Xeon).", "melt and quench of the insulator on the channel with PET-MAD, 10 runs (288 atoms): 755 to 1,910 s each on 16 vCPUs (AMD EPYC, Intel Xeon).", "r²SCAN relaxation of the stack in the DFT code, 10 runs (384 atoms): 189 to 388 s each on 16 vCPUs (AMD EPYC, Intel Xeon)."]}